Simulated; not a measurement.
{"formula": "SrCa3Cu2", "space_group": "C2/m", "property": "electric field gradients and quadrupole couplings", "method": {"name": "r²SCAN", "program": "dft", "known_error": "In our tests on 74 crystals, 83 quadrupole couplings of various elements lay typically 10% from the measured ones, and within 25% four times in five, though small ones can be far off."}, "notes": ["The gradients are for atoms at rest. Vzz is the tensor's principal value of largest size. A coupling is the size of eQVzz/h, for the isotope's tabulated quadrupole moment Q (Stone, IAEA, INDC(NDS)-0833, 2021). A site's number counts its element's sites in the structure's order."], "caution": "Some of these results are doubtful; see the notes after them.", "structure": {"cell": {"a": 17.603, "b": 4.211, "c": 12.569, "beta": 123.58}, "sites": [["Sr", "4i", 0.154, 0, 0.2421], ["Ca", "4i", 0.156, 0, 0.7517], ["Ca", "4i", 0.4117, 0, 0.0633], ["Ca", "4i", 0.4128, 0, 0.5527], ["Cu", "4i", 0.2348, 0, 0.5362], ["Cu", "4i", 0.2355, 0, 0.0378]], "relaxed_in": "r²SCAN", "starting_structure": "a calculated one from the Alexandria database"}, "values": {"sites": {"Sr": {"Vzz_1e21_V_per_m2": -2.81, "asymmetry": 0.35, "isotope": "87Sr", "quadrupole_coupling_size_MHz": 20.7, "highest_NQR_line_MHz": 3.42}, "Ca1": {"Vzz_1e21_V_per_m2": 1.69, "asymmetry": 0.54, "isotope": "43Ca", "quadrupole_coupling_size_MHz": 1.67, "highest_NQR_line_MHz": 0.346}, "Ca2": {"Vzz_1e21_V_per_m2": 1.77, "asymmetry": 0.93, "isotope": "43Ca", "quadrupole_coupling_size_MHz": 1.74, "highest_NQR_line_MHz": 0.339}, "Ca3": {"Vzz_1e21_V_per_m2": 1.69, "asymmetry": 0.92, "isotope": "43Ca", "quadrupole_coupling_size_MHz": 1.66, "highest_NQR_line_MHz": 0.324}, "Cu1": {"Vzz_1e21_V_per_m2": 3.63, "asymmetry": 0.53, "Vzz_axis": "at 87° to its shortest bond (to Cu)", "isotope": "63Cu", "quadrupole_coupling_size_MHz": 19.3, "highest_NQR_line_MHz": 10.1}, "Cu2": {"Vzz_1e21_V_per_m2": 3.19, "asymmetry": 0.76, "Vzz_axis": "at 85° to its shortest bond (to Cu)", "isotope": "63Cu", "quadrupole_coupling_size_MHz": 16.9, "highest_NQR_line_MHz": 9.26}}}, "ground_state": {"method": "r²SCAN", "program": "dft", "energy_above_hull_meV_per_atom": 16, "magnetic_order": "none"}, "notes_on_the_results": {"notes": ["By Löwdin's projections, Cu1's d orbitals hold 9.78 electrons, and dxy + dx²−y² − (dxz + dyz)/2 − dz² is 0.00, with z along the axis of Vzz; Cu2's d orbitals hold 9.78 electrons, and dxy + dx²−y² − (dxz + dyz)/2 − dz² is 0.00, with z along the axis of Vzz. These counts move charge from anions to cations, so they compare only between sites with like neighbours, and to about 0.03 electron. A positive imbalance makes Vzz more positive, but uneven p orbitals, which aren't counted, often outweigh it.", "At Sr, Ca1, Ca2 and Ca3, a coarser mesh of k-points may change the gradient by up to a quarter, or by 0.04 × 10²¹ V/m² where it is small.", "Where the asymmetry is near 1, Vzz's sign and axis say little."]}, "run_times": {"this_property": ["r²SCAN single point with electric field gradients, 2 runs (12 atoms): 25 s (240 k-points) and 34 s (540 k-points) on 16 vCPUs (AMD EPYC).", "r²SCAN single point (12 atoms, 240 k-points): 22 s on 16 vCPUs (AMD EPYC).", "Together these used 22 vCPU-minutes."]}}